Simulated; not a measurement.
{"formula": "CeAg2Sc2S6", "space_group": "C2/m", "property": "band gap", "method": {"name": "HSE06, without phonons or spin–orbit coupling, but for the values that name the coupling", "program": "dft", "known_error": "In our three tests on gaps that end in an empty f level, HSE06 without spin–orbit coupling lay 0 to 1.1 eV above the measured optical gap."}, "notes": ["HSE06's band edges were sought on its k-mesh, at points where the ground state's bands lie at or near their edges, and where its own levels pointed to a narrower gap. So a place that symmetry doesn't fix is usually taken from those bands, and is only rough.", "Coordinates of k are in the reciprocal axes of the conventional cell.", "The remaining notes are on the crystal's structure and ground state.", "r²SCAN leaves the 4f electron of trivalent Ce at the Fermi level, which can make an insulator a metal. A partly filled 4f shell has several states in r²SCAN, and a calculation can end in one that is up to 0.1 eV per atom above the lowest."], "caution": "The crystal's structure or ground state is in some doubt; see the notes after the results.", "values": {"band_gap_eV": 1.82, "gap_type": "indirect", "valence_top_at": "near k = (0.5, 0, −0.12)", "conduction_bottom_at": "zone-boundary point k = (0, 1, 0.5)", "least_direct_gap_eV": 1.92, "least_direct_gap_at": "near k = (0.5, 0, −0.12)", "band_gap_with_spin_orbit_eV": 1.76}, "structure": {"cell": {"a": 6.638, "b": 11.645, "c": 6.428, "beta": 101.24}, "sites": [["Ag", "4g", 0, 0.13, 0], ["Ce", "2c", 0, 0, 0.5], ["Sc", "4h", 0, 0.3345, 0.5], ["S", "4i", 0.3037, 0, 0.2735], ["S", "8j", 0.2137, 0.1759, 0.7241]], "relaxed_in": "r²SCAN", "starting_structure": "a calculated one from the Alexandria database"}, "ground_state": {"method": "r²SCAN", "program": "dft", "energy_above_hull_meV_per_atom": 42, "band_gap_eV": 0.82, "magnetic_order": "none"}, "notes_on_the_results": {"notes": ["The gap with spin–orbit coupling is HSE06's, less the 0.06 eV that the coupling takes from the gap in r²SCAN on this structure.", "The remaining notes are on the crystal's structure and ground state.", "Its Ce comes out tetravalent, with no moment, which is doubtful in a compound without N, O, F or Cl: in our tests Ce was trivalent in all 30 such compounds that had a gap and a measured structure, though most of their formulas ask for that. So the real crystal, if it exists, may have moments on Ce, and then a narrower gap or none, whatever the method's usual error."]}, "run_times": {"this_property": ["HSE06 single point with band energies (11 atoms, 64 k-points, bands at 4 k-points): 4.0 min on 16 vCPUs (Intel Xeon).", "r²SCAN+SOC single point with band energies (11 atoms, 64 k-points, with a search for the band edges over many further k-points): 20 s on 16 vCPUs (Intel Xeon).", "Together these used 70 vCPU-minutes.", "Of these, the runs added for a study of the band edges with spin–orbit coupling (methods run: r²SCAN+SOC) used 5.3 vCPU-minutes.", "A calculation may also rest on runs that weren't added for it."]}}